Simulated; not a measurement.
{"property": "binding energies and charge levels of a defect pair", "host": "α-Al₂O₃", "formula": "Al2O3", "space_group": "R-3c", "defect": "Cl on a site of O next to Cl on a site of O", "symbol": "Cl_O–Cl_O", "method": "The defects' values and the gaps are calculated by DFT, and not measured. The main ones are the hybrid HSE06's, with PBE0's and r²SCAN's beside them where those were obtained. The program is the DFT code, a plane-wave PAW code, at 420 eV, with one mean-value k-point in each supercell. In every functional the cell is held at r²SCAN's lattice, and the host's sites and the distances between them are r²SCAN's. At each charge r²SCAN relaxed many starts in the small cell (sites, bonds made or broken, spins and random moves), and the best of those in the main cell. HSE06 then relaxed the best few at the charges that might be stable, with further starts where a carrier might settle on one atom. PBE0, whose gap is wider, relaxed HSE06's lowest states again. Charged cells have Kumagai and Oba's correction (Phys. Rev. B 89, 195205), by our own code, with the static permittivity. Band edges are the perfect crystal's in the same functional, a hybrid's from a coarse mesh plus r²SCAN's change to a fine one, and they aren't shifted to the measured gap. As a check of the size, r²SCAN's lowest structures were relaxed again in the large cell. There is no spin–orbit coupling, dispersion term or vibrational energy. Each run's spin is collinear and fixed. Open shells with no net spin were tried only on dangling bonds in a covalent crystal, or where some moments had turned over by themselves. Holes on separate anions were mostly tried only with parallel spins, so their net spin is undecided.", "known_error": "Against 60 measured levels of pairs, most of them in Si and none a deep one in an oxide, this method's HSE06 missed by 0.09 eV on average and by at most 0.42, so close levels or spins may be in the wrong order, and 14 of the 60 came out metastable or at or beyond a band's edge. Against 18 measured binding energies HSE06 missed by 0.21 eV on average and by at most 0.74, nearly always binding too strongly. Other functionals' values weren't checked against measurements. Levels in wide-gap oxides and nitrides are probably less sure, since they move with the share of exact exchange. The large cell moved about 95% of r²SCAN's levels and bindings by 0.09 eV or less, though it tends to move a layered host's further. Searching 61 defects again, with three times the random moves, found a lower state in HSE06 for 5 of them, by 0.2 to 0.5 eV, and at 7 of 183 stable charges.", "definitions": "The two parts are nearest neighbours of their kinds of site, and an interstitial lies beside its partner or on an atom beside it. A binding energy is the separate parts' energy less the pair's, so it's positive where they attract. At a fixed charge the parts share it in the cheapest way that their counted states allow, which may leave a hole (h⁺) or an electron (e⁻) to the crystal. At a given Fermi level each has its own stable charge, and electrons come and go at that level. A neutral defect is the lowest of its neutral state and its charged ones with their carriers given to the crystal, at the band's edge or self-trapped. Each charge has the lowest sites, shape and spin that were found for it, so a level may join states on unlike sites. Levels are thermodynamic. Stable charges, structures and unlabelled values are HSE06's. A level at or just beyond an edge is of a localised state, and may lie inside the real gap, above all where HSE06's is too narrow. Another functional's values are for the same charges, from its own valence band, and may lie outside its own gap. They're left out where no such state was obtained in it, or its lowest isn't counted. A state isn't counted if a carrier has over 30% of its weight spread on the far half of the atoms, so shallow, hydrogen-like levels are missing, and such a donor or acceptor shows as charged across the gap. Nor is one in which the host breaks down at an extreme charge, by joining its anions with more holes than the parts bring or by further atoms leaving their sites, though most that have a milder charge's shape do count, as do most pairs with v_O at +2. Such states weren't searched in full. A state's energy is its cell's less the perfect cell's, with its electrons exchanged at the valence band's top and no reservoir for its atoms. Its nearest atoms are in Å from its middle. An atom's moment is the spin in its share of the cell, which can be a neighbour's dangling bond's. A small v is a vacancy.", "notes_with_values_in_HSE06_unless_they_name_another_method": ["Some of these results are doubtful; see the notes after them."], "band_gap_eV": {"HSE06": 8.11, "PBE0": 8.86, "r2SCAN": 7.14}, "binding_energies": {"at_fixed_charge": [{"reaction": "Cl_O(+1) + Cl_O(+1) → Cl_O–Cl_O(+2)", "binding_eV": {"HSE06": 0.1, "PBE0": 0.1, "r2SCAN": 0.05, "r2SCAN_in_the_large_cell": 0.09}}, {"reaction": "Cl_O(-1) + Cl_O(+1) → Cl_O–Cl_O(0)", "binding_eV": {"HSE06": 1.53, "PBE0": 1.53, "r2SCAN": 1.53, "r2SCAN_in_the_large_cell": 1.55}}], "by_fermi_level_in_HSE06": [{"fermi_level": "the valence band's top", "reaction": "Cl_O(+1) + Cl_O(+1) → Cl_O–Cl_O(+2)", "binding_eV": {"HSE06": 0.1}}, {"fermi_level": "mid-gap", "reaction": "Cl_O(+1) + Cl_O(+1) → Cl_O–Cl_O(+2)", "binding_eV": {"HSE06": 0.1}}, {"fermi_level": "the conduction band's bottom", "reaction": "Cl_O(-1) + Cl_O(-1) → Cl_O–Cl_O(0) + 2 e⁻", "binding_eV": {"HSE06": 0.9}}], "between_neutral_defects_in_HSE06": {"binding_eV": {"HSE06": 2.17}, "with_their_carriers_in_the_crystal": ["Cl_O(+1)"]}, "further_apart_in_r2SCAN": {"charge": 2, "about": "Some pairings beyond nearest neighbours, on the nearest pair's kinds of site, each relaxed once at its spin, with no search. A negative energy means that it's bound more strongly.", "pairings": [{"sites_apart_Å": 3.79, "energy_above_the_nearest_pair_eV": {"r2SCAN": 1.26}}, {"sites_apart_Å": 3.96, "energy_above_the_nearest_pair_eV": {"r2SCAN": 0.25}}, {"sites_apart_Å": 4.34, "energy_above_the_nearest_pair_eV": {"r2SCAN": 0.54}}]}}, "stable_charges_in_HSE06": [2, 0], "charge_transition_levels": [{"transition": "(+2/0)", "above_valence_band_eV": {"HSE06": 7.07, "PBE0": 7.46, "r2SCAN": 6.34, "r2SCAN_in_the_large_cell": 6.35}, "below_conduction_band_in_HSE06_eV": 1.03}], "levels_of_metastable_charges_between": [{"transition": "(+2/+1)", "above_valence_band_eV": {"HSE06": 7.23, "r2SCAN": 6.39}, "below_conduction_band_in_HSE06_eV": 0.88}, {"transition": "(+1/0)", "above_valence_band_eV": {"HSE06": 6.92, "r2SCAN": 6.29}, "below_conduction_band_in_HSE06_eV": 1.19}], "levels_at_or_just_beyond_an_edge_in_HSE06": [{"transition": "(0/-1)", "above_valence_band_eV": {"HSE06": 8.31, "r2SCAN": 7.48}, "below_conduction_band_in_HSE06_eV": -0.2}], "parts_alone": {"Cl_O": {"stable_charges_in_HSE06": [1, -1], "charge_transition_levels": [{"transition": "(+1/-1)", "above_valence_band_eV": {"HSE06": 7.79, "PBE0": 8.17, "r2SCAN": 7.09, "r2SCAN_in_the_large_cell": 7.08}, "below_conduction_band_in_HSE06_eV": 0.32}], "levels_of_metastable_charges_between": [{"transition": "(0/-1)", "above_valence_band_eV": {"HSE06": 7.27, "PBE0": 7.66, "r2SCAN": 6.64, "r2SCAN_in_the_large_cell": 6.63}, "below_conduction_band_in_HSE06_eV": 0.84}]}}, "states": [{"method": "HSE06", "charge": 4, "stable_for_fermi_levels_eV": null, "net_spin_μB": 0, "structure": "One Cl lies 0.45 Å from a 4-fold site of O, with 1 O at 1.65 Å and 4 Al at 2.23 to 2.62 Å. One Cl lies 0.40 Å from a 4-fold site of O, with 4 Al at 2.18 to 2.50 Å, 7 O at 2.64 to 2.80 Å and 1 Cl at 2.79 Å. Those two atoms are 2.79 Å apart. Of the host's other atoms, these have drawn apart: Al–O from 1.97 to 2.63 Å and Al–O from 1.97 to 2.84 Å.", "energy_eV": {"HSE06": -1025.078}, "of_which_Kumagai_Oba_correction_eV": 3.238}, {"method": "HSE06", "charge": 2, "stable_for_fermi_levels_eV": [0.0, 7.07], "net_spin_μB": 0, "structure": "One Al lies between the sites, with 6 O at 1.80 to 2.11 Å. One Cl lies on a 4-fold site of O, with 3 Al at 2.11 to 2.29 Å, 1 Cl at 2.65 Å and 4 O at 2.67 to 2.72 Å. One Cl lies on a 4-fold site of O, with 3 Al at 2.12 to 2.27 Å, 4 O at 2.64 to 2.75 Å and 1 Cl at 2.65 Å. A 6-fold site of Al is empty, 1.50 Å from the Al, 1.92 Å from the Cl and 1.96 Å from the Cl.", "energy_eV": {"HSE06": -1026.603}, "of_which_Kumagai_Oba_correction_eV": 0.906, "nearest_atoms": ["Al 0.35 -0.05 -1.74", "Cl -0.39 -1.29 0.99", "Cl -0.32 1.36 0.99", "O 1.28 1.38 -1.15", "O 1.13 -1.58 -1.18", "O -1.38 0.08 -1.20", "O -0.47 -1.30 -3.16", "O 1.88 -0.10 -3.15", "Al 0.47 -3.00 0.11", "O -0.34 1.34 -3.17", "Al 0.46 3.00 2.08", "Al -2.24 -1.41 2.05", "Al -2.27 1.37 0.11", "O 1.92 0.01 1.31", "Al 0.55 0.02 2.61", "Al 0.36 -0.02 -4.28"], "next_state_found": {"method": "HSE06", "higher_by_eV": {"HSE06": 0.05}, "net_spin_μB": 0, "structure": "One Cl lies on a 4-fold site of O, with 4 Al at 2.13 to 2.33 Å, 7 O at 2.67 to 2.76 Å and 1 Cl at 2.70 Å. One Cl lies on a 4-fold site of O, with 4 Al at 2.13 to 2.33 Å, 7 O at 2.67 to 2.76 Å and 1 Cl at 2.70 Å. Those two atoms are 2.70 Å apart."}}, {"method": "HSE06", "charge": 1, "stable_for_fermi_levels_eV": null, "net_spin_μB": 1, "structure": "One Al lies between the sites, with 3 O at 1.78 to 1.80 Å. One Cl lies on a 4-fold site of O, with 3 Al at 2.13 to 2.31 Å, 1 Cl at 2.66 Å and 4 O at 2.66 to 2.72 Å. One Cl lies on a 4-fold site of O, with 3 Al at 2.13 to 2.28 Å, 4 O at 2.64 to 2.75 Å and 1 Cl at 2.66 Å. A 6-fold site of Al is empty, 1.15 Å from the Al, 1.93 Å from the Cl and 1.97 Å from the Cl. Its largest moments, in μB, are 0.38 on Al.", "energy_eV": {"HSE06": -1019.377}, "of_which_Kumagai_Oba_correction_eV": 0.328}, {"method": "HSE06", "charge": 0, "stable_for_fermi_levels_eV": [7.07, 8.11], "net_spin_μB": 0, "structure": "One Al lies between the sites, with 3 O at 1.82 to 1.84 Å. One Cl lies on a 4-fold site of O, with 3 Al at 2.12 to 2.30 Å, 1 Cl at 2.65 Å and 4 O at 2.67 to 2.72 Å. One Cl lies on a 4-fold site of O, with 3 Al at 2.12 to 2.28 Å, 4 O at 2.64 to 2.75 Å and 1 Cl at 2.65 Å. A 6-fold site of Al is empty, 1.30 Å from the Al, 1.93 Å from the Cl and 1.97 Å from the Cl.", "energy_eV": {"HSE06": -1012.46}, "of_which_Kumagai_Oba_correction_eV": 0, "nearest_atoms": ["Al 0.35 -0.05 -1.59", "Cl -0.39 -1.30 0.94", "Cl -0.33 1.36 0.94", "O 1.32 1.43 -1.17", "O 1.17 -1.64 -1.21", "O -1.45 0.10 -1.22", "Al 0.47 3.00 2.03", "Al 0.48 -3.01 0.03", "Al -2.24 -1.40 2.00", "Al -2.27 1.37 0.03", "O 1.92 0.01 1.25", "Al 0.55 0.03 2.57", "Al 0.38 -0.01 -3.99"], "next_state_found": {"method": "HSE06", "higher_by_eV": {"HSE06": 0.31}, "net_spin_μB": 0, "structure": "One Al lies between the sites, with 3 O at 1.78 to 1.94 Å, 1 Cl at 2.25 Å and 1 Al at 2.28 Å. One Cl lies on a 4-fold site of O, with 3 Al at 2.13 to 2.21 Å and 5 O at 2.61 to 2.70 Å. One Cl lies on a 4-fold site of O, with 4 Al at 2.22 to 2.38 Å and 8 O at 2.67 to 2.85 Å. A 6-fold site of Al is empty, 1.85 Å from the Al, 1.83 Å from the Cl and 1.62 Å from the Cl. Of the host's other atoms, these have drawn apart: Al–O from 1.86 to 2.54 Å."}}, {"method": "HSE06", "charge": -1, "stable_for_fermi_levels_eV": null, "net_spin_μB": 1, "structure": "One Cl lies on a 4-fold site of O, with 4 Al at 2.12 to 2.66 Å, 1 Cl at 2.67 Å and 3 O at 2.72 to 2.73 Å. One Cl lies on a 4-fold site of O, with 4 Al at 2.11 to 2.69 Å, 3 O at 2.66 to 2.73 Å and 1 Cl at 2.67 Å. Those two atoms are 2.67 Å apart. Of the host's other atoms, these have drawn together: Al–Al from 3.85 to 2.46 Å. Of the host's other atoms, these have drawn apart: Al–O from 1.97 to 3.00 Å. Its largest moments, in μB, are 0.39 on Al, 0.11 on Cl and 0.10 on Cl.", "energy_eV": {"HSE06": -1004.154}, "of_which_Kumagai_Oba_correction_eV": -0.004}, {"method": "HSE06", "charge": -2, "stable_for_fermi_levels_eV": null, "net_spin_μB": 0, "structure": "One O lies between the sites, with 4 Al at 1.73 to 1.89 Å and 2 O at 2.18 to 2.22 Å. One Cl lies on a 4-fold site of O, with 4 Al at 2.13 to 2.45 Å, 1 Cl at 2.72 Å and 2 O at 2.72 to 2.76 Å. One Cl lies on a 4-fold site of O, with 4 Al at 2.14 to 2.43 Å, 6 O at 2.67 to 2.78 Å and 1 Cl at 2.72 Å. A 4-fold site of O is empty, 1.38 Å from the O, 2.60 Å from the Cl and 3.82 Å from the Cl. Of the host's other atoms, these have drawn together: Al–Al from 3.50 to 2.59 Å and Al–Al from 3.22 to 2.38 Å. Of the host's other atoms, these have drawn apart: Al–O from 1.97 to 2.62 Å, O–Al from 1.97 to 2.59 Å, Al–O from 1.97 to 3.10 Å, Al–O from 1.97 to 3.01 Å and Al–O from 1.97 to 2.86 Å.", "energy_eV": {"HSE06": -995.678}, "of_which_Kumagai_Oba_correction_eV": 0.241}], "search": {"charges_tried": [-2, -1, 0, 1, 2, 3, 4], "r2SCAN_relaxations_in_the_small_cell": 416, "r2SCAN_relaxations_in_the_main_cell": 39, "HSE06_relaxations": 17}, "host_crystal": {"lattice": "relaxed in r²SCAN", "primitive_cell_Å": ["-4.7587 0.0000 0.0000", "2.3794 -4.1212 0.0000", "-2.3794 1.3737 4.3315"], "atoms_Å": ["Al -4.7587 0.0000 1.9243", "Al 0.0000 -2.7474 2.4072", "Al -2.3794 -1.3737 0.2415", "Al -2.3794 -1.3737 4.0901", "O -3.3008 0.0000 3.2487", "O -1.4579 -2.7474 1.0829", "O -3.1083 -2.8586 3.2487", "O -1.6504 0.1112 1.0829", "O -0.7289 -1.2626 3.2487", "O -4.0298 -1.4849 1.0829"], "static_permittivity_in_r2SCAN_xx_yy_zz": [9.3, 9.3, 11.3], "supercells": {"small": {"atoms": 80, "nearest_image_Å": 9.5}, "main": {"atoms": 190, "nearest_image_Å": 12.7, "matrix": [[-2, -3, -1], [0, 2, -1], [3, 0, -1]], "k_point": [0.23, -0.23, -0.25]}, "large": {"atoms": 380, "nearest_image_Å": 16.1}}}, "notes_on_the_results": {"notes_with_values_in_HSE06_unless_they_name_another_method": ["Cl_O(-1) has more of the host's atoms off their sites than at +1, so its further carriers may be held by the rearranged host as much as by the defect."]}, "run_times": ["search of many r²SCAN relaxations, four at a time, in the small cell, 9 runs (80 atoms): 398 to 1,075 s each on 16 vCPUs (AMD EPYC).", "r²SCAN relaxation, in the main cell, 44 runs: 32 to 167 s each on 8 vCPUs (AMD EPYC, Intel Xeon).", "HSE06 band edges, in the primitive cell (10 atoms): 9 s on 32 vCPUs (AMD EPYC).", "r²SCAN band edges, in the primitive cell, 2 runs (10 atoms): 8 to 29 s each on 32 vCPUs (AMD EPYC).", "HSE06 relaxation, in the main cell, 18 runs: 5 to 12 s each on one H100.", "r²SCAN relaxation, in the large cell: 32 s on 32 vCPUs (AMD EPYC).", "r²SCAN relaxation, in the large cell, 2 runs: 6 s each on one H100.", "PBE0 relaxation, in the main cell, 3 runs: 5 to 6 s each on one H100.", "PBE0 band edges, in the primitive cell (10 atoms): 10 s on 32 vCPUs (AMD EPYC)."]}